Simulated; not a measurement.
{"formula": "Y4Pd3Zn", "space_group": "Pmm2", "property": "plasma frequency and Fermi velocity", "method": {"name": "r²SCAN", "program": "The DFT code and BoltzTraP2 26.3.1", "known_error": "In our tests on 28 metals, its plasma frequencies missed the measured ones by 13% in the median and were mostly too high, most of all in the magnets Fe and FeSn, at 1.7 and 2.6 times the measured."}, "notes": ["BoltzTraP2 interpolated the bands from 210 irreducible k-points. The sums over the Fermi surface are at 300 K, without spin–orbit coupling. The plasma frequency is Drude's, unscreened. All electrons are taken to have one mean free path λ, which isn't calculated. Correlations that make electrons heavier are left out."], "values": {"plasma_frequency_eV": 3.31, "rms_fermi_velocity_1e5_m_per_s": 4.07, "resistivity_times_mean_free_path_1e-16_ohm_m2": 20.3, "lowest_plasma_frequency_eV": 2.43, "highest_plasma_frequency_eV": 3.77, "resistivity_times_mean_free_path_along_best_axis_1e-16_ohm_m2": 15.9, "resistivity_times_mean_free_path_along_worst_axis_1e-16_ohm_m2": 39.5}, "structure": {"cell": {"a": 3.76, "b": 4.514, "c": 10.66}, "sites": [["Y", "1a", 0, 0, 0], ["Y", "1b", 0, 0.5, 0.2854], ["Y", "1c", 0.5, 0, 0.5044], ["Y", "1d", 0.5, 0.5, 0.774], ["Pd", "1a", 0, 0, 0.7248], ["Pd", "1b", 0, 0.5, 0.5554], ["Pd", "1c", 0.5, 0, 0.2165], ["Zn", "1d", 0.5, 0.5, 0.0642]], "relaxed_in": "r²SCAN", "starting_structure": "a calculated one from the Alexandria database"}, "ground_state": {"method": "r²SCAN", "program": "dft", "energy_above_hull_meV_per_atom": 2, "magnetic_order": "none"}, "notes_on_the_results": {"notes": ["The plasma frequency is 3.77 eV along b, 3.58 along a and 2.43 along c, with a root mean square of 3.31. On their own k-mesh, these sums have 0.57 states per eV and atom at the Fermi level.", "The resistivity times λ is 15.9 × 10⁻¹⁶ Ω m² along a, 16.8 along b and 39.5 along c, with a harmonic mean of 20.3."]}, "run_times": {"this_property": ["r²SCAN single point with band energies (8 atoms, 252 k-points, bands at 84 k-points): 32 s on 4 vCPUs (AMD EPYC).", "r²SCAN single point with band energies, 2 runs (8 atoms, 252 k-points): 16 s (bands at 210 k-points) and 28 s (bands at 320 k-points) on 16 vCPUs (AMD EPYC).", "BoltzTraP2, band interpolation and Boltzmann transport, 2 runs (8 atoms, 7 bands): 5 s (84 irreducible k-points) and 5 s (210 irreducible k-points) on 4 vCPUs (AMD EPYC).", "Together these used 15 vCPU-minutes."]}}